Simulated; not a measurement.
{"step": "Rh(Me-amd)(CO)2* + H* → Rh(CO)2* + HMe-amd*", "abbreviations": {"HMe-amd": "N,N'-dimethylacetamidine, C4H10N2", "Me-amd": "N,N'-dimethylacetamidinate, C4H9N2"}, "face": "Rh(111)", "about": "Part of a network of reactions for the thermal atomic layer deposition of Rh on itself. The slab was cut from the crystal at rev-vdW-DF2's lattice (a = 3.811 Å), and is 6.6 Å thick, with its lowest 50% of atoms held. In rev-vdW-DF2's tests of this slab with Cl, CO and an adatom, a finer k-mesh than the energies' moved an energy of adsorption by up to 0.01 eV (0.6%), a wider cell (where the site was the same) by 0.04 eV (2.1%), and more held layers by 0.06 eV (3.0%), where the percentages are of those energies' mean size. The clean slab has no moment in rev-vdW-DF2, but r²SCAN+rVV10 has a magnetic state that is 3 meV an atom lower, which isn't used.", "method": "Plane-wave PAW DFT in our DFT code. rev-vdW-DF2 made the structures and vibrations, from starts that learned potentials proposed, and r²SCAN+rVV10, optB88-vdW and RPBE are single points on those structures. optB88-vdW is close kin to rev-vdW-DF2, so their agreement shows little, and RPBE has no dispersion, so it binds large fragments too weakly. A star marks what is adsorbed. Each fragment is alone in its cell on a clean face, where a film that grows is crowded and rough. Energies are electronic, with no zero-point energy unless they say so. The slab is Rh100, with its lowest 50 atoms held, in a cell of 1.57 nm² by 25 Å, with a dipole correction. Its k-mesh is 2×2 shifted for structures and 3×3 for energies, which are extrapolated from a Gaussian smearing of 0.2 eV. Each energy had a search for lower electronic states. rev-vdW-DF2's also tested for a magnet, and the other methods have spin only where it found one. Wavenumbers are with the slab held still, so by the reduced mass the stretch of a bond to one of its atoms is too low, by up to about half where that atom is much the lighter. Reactants and products are each at their lowest found, and apart, from runs that aren't among those timed here. For a metal complex that any cycle doses, a whole silane, H2, O2, O3 and N2O, that is only among the forms in which it lands from the gas. Atoms count as bonded within 1.22 times the sum of their covalent radii plus 0.1 Å, and hollows of different stacking aren't told apart.", "search": "The learned potential PET-MAD began 64 scans, and refined the lowest. Another learned potential climbed from 32 copies of the lowest tops. DFT tried 1 of the lowest paths, and a lower one may exist. Moves between sites and conformers are taken to be faster than the step. One calculator jumped between all these structures, which is the likely cause of any warning on its trajectory's energy.", "known_errors": ["Against 15 barriers of small molecules on Ru, Rh, Ir and NiAl, derived from measurements (three are those of functionals that match molecular beams, one of them RPBE), the mean absolute error was 0.41 eV (46% of the mean size) in rev-vdW-DF2, 0.50 (55%) in r²SCAN+rVV10, 0.35 (39%) in optB88-vdW and 0.16 (18%) in RPBE. On average rev-vdW-DF2 put the 7 from the gas 0.56 eV (77%) too low, the 5 splittings on the surface 0.29 eV (31%) too low and the 3 recombinations 0.28 eV (22%) too high. In rev-vdW-DF2, 29 differences between them of over 0.2 eV (0.87 on average) were 58% off, and 86% had the right sign. So rev-vdW-DF2 missed our pass mark (0.2 eV and 25%, with differences under 50% off and 85% right in sign). RPBE met it. Trends between faces are barely tested. No measured case had a halogen, a precursor or a large ligand, or was on Mo or a silicide.", "In all 26 whole reactions that were checked against tabulated enthalpies (of metal halides, carbonyls and RuO₄), all four methods put the way from the gaseous precursor to the film too far uphill, by a mean 1.6 to 1.9 eV a molecule (47% to 57% of the mean size). Their spread doesn't show this error, and how it's shared among the steps is unknown.", "A random 162 steps were searched again on PET-MAD alone, about three times as hard and from another seed. In rev-vdW-DF2 its top was over 0.1 eV lower (about 14% of a typical barrier) in 24, and that much higher in 11. Only 10 of the lower ones were converged saddles that lead to the products, and those were at most 0.5 eV lower.", "As a test of the program alone, VASP made r²SCAN+rVV10 single points on the same structures for 1099 steps of smaller fragments without spin. Its barriers differed from our DFT code's by a mean 0.004 eV (0.6% of their mean size), and by at most 0.03."], "outcome": "The top is a saddle that was converged on DFT's forces, with a negative curvature along its mode. DFT relaxations from its two sides gave the structures before and after it. Those could stop at 0.05 eV/Å, so either may be a shelf and no true minimum. It's the highest point of a path of several stages, not all of which DFT followed.", "top_above_the_reactants_eV": {"rev-vdW-DF2": 0.87, "r²SCAN+rVV10": 0.99, "optB88-vdW": 0.83, "RPBE": 0.7, "range": "0.29 eV, 34% of their mean size (0.16 eV without RPBE)"}, "reaction_energy_eV": {"r²SCAN+rVV10": -0.04, "optB88-vdW": -0.01, "RPBE": 0.04, "signs": "differ, but only by RPBE's"}, "rates": {"about": "By transition-state theory, at kT/h over the highest in free energy of the top and the two sides, with no tunnelling, diffusion or count of equivalent paths. Where two fragments meet, a constant is per site, and is to be multiplied by both coverages. The adsorbate's atoms vibrate harmonically on a rigid slab, with imaginary modes and those under 50 cm⁻¹ raised to that, which understates the entropy of what is loosely bound.", "°C": [200, 300, 400], "forward": {"rev-vdW-DF2_zero_point_change_to_the_top_eV": -0.04, "rev-vdW-DF2_prefactor_over_the_top_at_300_°C_per_s": "1.6e+13", "log10_rate_constant_per_s": {"rev-vdW-DF2": [4.3, 5.9, 7.0], "r²SCAN+rVV10": [3.0, 4.8, 6.1], "optB88-vdW": [4.7, 6.3, 7.3], "RPBE": [6.0, 7.4, 8.3], "range": [3.0, 2.6, 2.2], "range_without_RPBE": [1.7, 1.5, 1.2]}}, "backward": {"rev-vdW-DF2_zero_point_change_to_the_top_eV": -0.2, "rev-vdW-DF2_prefactor_over_the_top_at_300_°C_per_s": "2.9e+14", "log10_rate_constant_per_s": {"rev-vdW-DF2": [6.7, 8.1, 9.2], "r²SCAN+rVV10": [5.5, 7.2, 8.3], "optB88-vdW": [7.5, 8.8, 9.8], "RPBE": [9.4, 10.4, 11.1], "range": [3.9, 3.2, 2.8], "range_without_RPBE": [2.0, 1.6, 1.5]}}}, "in_rev-vdW-DF2": {"apart": {"Rh(Me-amd)(CO)2*": "Rh to 3 Rh; N to 1 Rh; C to 3 Rh; C to 1 Rh", "H*": "H to 3 Rh", "Rh(CO)2*": "Rh to 3 Rh; C to 1 Rh; C to 3 Rh", "HMe-amd*": "N to 2 Rh; C to 1 Rh; N to 1 Rh"}, "along_the_path": {"before": {"eV_against_the_top_on_the_structures_mesh": -0.75, "parting_Rh1–N6_Å": 2.35, "forming_N12–H21_Å": 3.34, "bonded": "Rh to 3 Rh; N to 1 Rh (×2); C to 1 Rh (×2); H to 3 Rh"}, "top": {"eV_against_the_top_on_the_structures_mesh": 0.0, "parting_Rh1–N6_Å": 3.35, "forming_N12–H21_Å": 1.5, "bonded": "Rh to 3 Rh; N to 1 Rh (×2); C to 1 Rh (×2); H to 1 Rh"}, "after": {"eV_against_the_top_on_the_structures_mesh": -0.46, "parting_Rh1–N6_Å": 3.47, "forming_N12–H21_Å": 1.05, "bonded": "Rh to 3 Rh; N to 1 Rh (×2); C to 1 Rh (×2)"}}, "at_the_top": {"bonds_to_the_slab_Å": {"Rh1–Rh(s)": [2.56, 2.69, 2.71], "N6–Rh(s)": [2.07], "N12–Rh(s)": [2.12], "C17–Rh(s)": [1.96], "C19–Rh(s)": [1.96], "H21–Rh(s)": [1.74]}, "own_bonds_Å": {"C2–N6": 1.46, "N6–C7": 1.32, "C7–C8": 1.51, "C7–N12": 1.36, "N12–C13": 1.46, "Rh1–C17": 1.98, "C17–O18": 1.19, "Rh1–C19": 1.98, "C19–O20": 1.19}, "bader_charge_e": -0.38, "bader_charges_e": {"Rh1": 0.25, "C2": 0.32, "N6": -1.07, "C7": 0.99, "C8": 0.02, "N12": -1.02, "C13": 0.32, "C17": 0.81, "O18": -1.09, "C19": 0.82, "O20": -1.09}, "work_function_eV": {"clean": 5.42, "with_it": 4.6}, "d_band_centre_of_the_bonded_atoms_when_clean_eV": -1.77, "largest_move_of_a_slab_atom_Å": 0.18, "wavenumbers_cm-1": "868i 43 57 69 75 87 95 104 127 134 160 178 202 206 214 228 243 251 316 357 376 386 391 418 427 432 493 503 531 601 736 784 897 975 999 1021 1069 1085 1097 1122 1141 1333 1353 1375 1397 1402 1414 1417 1430 1434 1455 1496 1758 1779 2889 2894 2945 2952 2956 2984 2986 3029 3063", "structure_Å": "Rh1 0.00 0.00 2.19; C2 -2.73 -2.96 2.90; H3 -1.97 -3.57 2.39; H4 -2.39 -2.79 3.93; H5 -3.67 -3.54 2.90; N6 -2.89 -1.70 2.17; C7 -3.44 -0.67 2.79; C8 -3.99 -0.82 4.19; H9 -3.21 -0.66 4.95; H10 -4.79 -0.09 4.37; H11 -4.41 -1.82 4.34; N12 -3.50 0.54 2.17; C13 -3.87 1.72 2.95; H14 -3.51 2.61 2.41; H15 -3.39 1.72 3.95; H16 -4.96 1.81 3.06; C17 0.42 -1.93 2.10; O18 0.66 -2.64 3.02; C19 1.83 0.73 2.09; O20 2.56 0.97 3.00; H21 -2.17 0.75 1.49; Rh(s) 0.19 -1.78 0.16; Rh(s) -1.21 0.67 0.04; Rh(s) 1.60 0.68 0.15; Rh(s) -2.56 -1.73 0.13; Rh(s) -3.89 0.64 0.09"}}, "notes": ["Whatever has over nine atoms other than H is in a wider cell than the rest. Each energy is taken against its own cell's clean slab."], "notes_on_the_results": {"doubts": ["Rh(Me-amd)(CO)2* has a ligand that touches its Rh only by another atom than the usual C, which is 2.60 Å away.", "Rh(CO)2* has a ligand that touches its Rh only by another atom than the usual C, which is 2.59 Å away."]}, "run_times": ["a search for a fragment's poses with the learned potential PET-MAD (120 atoms): 2,304 s on 16 vCPUs (AMD EPYC).", "a search for a step's saddles with the learned potential PET-MAD (121 atoms): 6,179 s on 16 vCPUs (AMD EPYC).", "rev-vdW-DF2 search for a saddle and its ends in our DFT code, with the learned potential PET-MAD choosing the steps (121 atoms): 1,213 s on 16 vCPUs (AMD EPYC).", "rev-vdW-DF2 relaxation of a slab in our DFT code (100 atoms): 59 s on 16 vCPUs (AMD EPYC).", "rev-vdW-DF2 single point on a slab in our DFT code, with a search for lower electronic states, 3 runs (100 to 121 atoms): 37 to 1,862 s each on 16 vCPUs (AMD EPYC, Intel Xeon).", "r²SCAN+rVV10 single point on a slab in our DFT code, with a search for lower electronic states, 2 runs (100 to 121 atoms): 352 to 410 s each on 16 vCPUs (AMD EPYC).", "optB88-vdW single point on a slab in our DFT code, with a search for lower electronic states, 2 runs (100 to 121 atoms): 75 to 183 s each on 16 vCPUs (AMD EPYC).", "RPBE single point on a slab in our DFT code, with a search for lower electronic states, 2 runs (100 to 121 atoms): 57 to 204 s each on 16 vCPUs (AMD EPYC, Intel Xeon).", "searches for saddles and their ends with a learned potential, and not DFT (121 atoms): 37 s on one shared H100.", "rev-vdW-DF2 force constants of an adsorbate by finite differences in our DFT code, 4 runs (121 atoms): 1,220 to 1,829 s each on 16 vCPUs (AMD EPYC, Intel Xeon)."]}